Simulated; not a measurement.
{"formula": "PtSnSe4", "space_group": "P2/m", "property": "Seebeck coefficient against doping and temperature", "of": {"carriers": "electrons"}, "method": {"name": "Boltzmann equation at a constant relaxation time, on HSE06's bands with spin–orbit coupling, as our own script fitted them to its levels and r²SCAN's", "program": "The DFT code and BoltzTraP2 26.3.1", "known_error": "In our tests on 16 doped crystals with gaps under 1 eV in r²SCAN, it missed 66 measured coefficients by 20 μV/K in the median, and nine in ten by under 70."}, "notes": ["BoltzTraP2 interpolated the bands from 605 k-points that symmetry leaves distinct, and misses further points near the edges by about 1 meV.", "Each mass is that of one parabolic band with as many electrons and the same conductivity or Seebeck coefficient. Those are of the electrons alone, and count the undoped crystal's own among them.", "The values without an axis are for grains of all orientations side by side. In so low a symmetry the axes are the conductivity's principal ones, which are found anew at each doping and temperature.", "While one sign of carrier conducts, the coefficient depends on how the relaxation time changes with energy, and not on its length. The second set of values has scattering in proportion to the density of states, which in doped crystals missed measurements by more, nearly always falling short, and sometimes had the wrong sign.", "The highest power factor is sought among the dopings of 10¹⁷ to 10²¹ per cm³ that give the coefficient the carriers' own sign, and leave the Fermi level within 0.5 eV of the gap.", "Doping only moves the Fermi level in the static crystal's bands, which is crude at 10²¹ per cm³. Phonon drag and polarons are left out, and whether the crystal can be so doped or so heated isn't calculated."], "caution": "Some of these results are doubtful; see the notes after them.", "values": {"net_doping_per_cm3": [1e+18, 1e+19, 1e+20, 1e+21], "seebeck_coefficient_microvolt_per_K": {"300 K": [-632, -434, -242, -78], "600 K": [-710, -514, -317, -129], "900 K": [-280, -539, -356, -162]}, "seebeck_coefficient_with_scattering_by_density_of_states_microvolt_per_K": {"300 K": [-569, -373, -193, -64], "600 K": [-657, -477, -283, -110], "900 K": [310, -428, -326, -139]}, "seebeck_coefficient_by_axis_microvolt_per_K": {"best conducting": {"300 K": [-629, -431, -238, -74], "600 K": [-703, -508, -311, -125], "900 K": [-166, -527, -349, -157]}, "second": {"300 K": [-635, -438, -247, -81], "600 K": [-716, -519, -322, -129], "900 K": [-495, -548, -356, -158]}, "third": {"300 K": [-636, -438, -245, -81], "600 K": [-717, -521, -324, -139], "900 K": [-294, -554, -370, -180]}}, "conductivity_over_relaxation_time_1e18_per_ohm_m_s": {"300 K": [0.043, 0.43, 4.3, 39], "600 K": [0.04, 0.4, 4.0, 37], "900 K": [0.081, 0.38, 3.7, 35]}, "conductivity_over_relaxation_time_by_axis_1e18_per_ohm_m_s": {"best conducting": {"300 K": [0.067, 0.66, 6.5, 57], "600 K": [0.059, 0.59, 5.8, 53], "900 K": [0.13, 0.54, 5.3, 49]}, "second": {"300 K": [0.041, 0.41, 4.1, 39], "600 K": [0.04, 0.4, 4.0, 38], "900 K": [0.068, 0.38, 3.7, 35]}, "third": {"300 K": [0.022, 0.22, 2.2, 21], "600 K": [0.021, 0.21, 2.1, 21], "900 K": [0.045, 0.21, 2.1, 20]}}, "undoped_seebeck_coefficient_microvolt_per_K": {"600 K": 93, "900 K": 37}, "undoped_seebeck_coefficient_with_scattering_by_density_of_states_microvolt_per_K": {"600 K": 654, "900 K": 428}, "undoped_seebeck_coefficient_by_axis_microvolt_per_K": {"best conducting": {"600 K": 250, "900 K": 148}, "second": {"600 K": -276, "900 K": -263}, "third": {"600 K": -13, "900 K": 41}}, "undoped_conductivity_over_relaxation_time_1e18_per_ohm_m_s": {"600 K": 0.0027, "900 K": 0.077}, "undoped_conductivity_over_relaxation_time_by_axis_1e18_per_ohm_m_s": {"best conducting": {"600 K": 0.0052, "900 K": 0.14}, "second": {"600 K": 0.0018, "900 K": 0.052}, "third": {"600 K": 0.0012, "900 K": 0.041}}, "undoped_carriers_of_each_sign_per_cm3": {"600 K": 2.7e+16, "900 K": 8.5e+17}, "fermi_level_above_the_conduction_band_bottom_eV": {"300 K": [-0.12, -0.06, 0.0, 0.12], "600 K": [-0.3, -0.18, -0.06, 0.1], "900 K": [-0.47, -0.32, -0.14, 0.08]}, "conductivity_mass_in_electron_masses": {"300 K": [0.65, 0.65, 0.66, 0.72], "600 K": [0.71, 0.71, 0.71, 0.76], "900 K": [0.76, 0.76, 0.76, 0.81]}, "seebeck_mass_in_electron_masses": {"300 K": [2.9, 2.9, 3.0, 2.7], "600 K": [2.7, 2.7, 2.7, 2.5], "900 K": [2.5, 2.5, 2.4, 2.3]}, "highest_power_factor_over_relaxation_time_1e10_W_per_m_K2_s": {"300 K": 31, "600 K": 65, "900 K": 92}, "doping_at_that_power_factor_per_cm3": {"300 K": 3e+20, "600 K": 6e+20, "900 K": 9e+20}, "seebeck_coefficient_at_that_power_factor_microvolt_per_K": {"300 K": -149, "600 K": -164, "900 K": -174}, "gap_of_these_bands_eV": 0.86}, "structure": {"cell": {"a": 6.519, "b": 3.78, "c": 5.784, "beta": 91.2}, "sites": [["Pt", "1a", 0, 0, 0], ["Sn", "1e", 0.5, 0.5, 0], ["Se", "2m", 0.3171, 0, 0.2601], ["Se", "2n", 0.1432, 0.5, 0.763]], "relaxed_in": "r²SCAN+rVV10", "starting_structure": "a calculated one from the Open Quantum Materials Database"}, "ground_state": {"method": "r²SCAN+rVV10", "program": "dft", "energy_above_hull_meV_per_atom": 13, "magnetic_order": "none"}, "notes_on_the_results": {"notes": ["The bands are r²SCAN's, corrected by a fit to HSE06's own levels at 57 k-points. Near the edges the fit misses a point that is left out of it by about 6 meV, on average.", "The bands have a gap of 0.86 eV, against a gap of 0.54 eV in r²SCAN with spin–orbit coupling. HSE06 was made self-consistent on a thin k-mesh, which can widen a narrow gap by about 0.05 eV.", "Within 0.3 eV of their bottom, the conduction bands have minima at a point near k = (0.2, 0.27, −0.18) (4 valleys), at the zone-boundary point k = (0.5, 0.5, −0.5) (one valley, 0.02 eV higher), at the zone-boundary point k = (0, 0.5, 0) (one valley, 0.03 eV higher) and at the zone-boundary point k = (0.5, 0, −0.5) (one valley, 0.04 eV higher). Here k is in the reciprocal axes of the conventional cell. Valleys with a barrier of under 15 meV between them count as one.", "The undoped crystal's own electrons and holes change the coefficient by 10 μV/K or more up to 10¹⁹ per cm³ at 900 K, and the second set's often at heavier doping and lower temperature too. Those values hang on the gap, and on giving electrons and holes the same relaxation time.", "The undoped values hang on the gap, and the coefficient above all on the assumption that electrons and holes have the same relaxation time. At 600 K they hold only for a perfect crystal, since a real one's defects can outnumber so few carriers. At 300 K the gap is too wide for the sums to give them.", "The remaining notes are on the crystal's structure and ground state.", "The crystal's relaxation moved far from the starting structure.", "The crystal lies 13 meV per atom above another structure of this formula, one from our own calculations in space group P-1.", "At its size, the gap in r²SCAN+rVV10 is typically 20 to 40% too narrow, by our tests, and can be under half the real one."]}, "run_times": {"this_property": ["r²SCAN single point, 2 runs (6 atoms): 7 s (60 k-points) and 14 s (280 k-points) on 4 vCPUs (AMD EPYC).", "r²SCAN single point with band energies (6 atoms, 168 k-points, bands at 223 k-points): 7 s on 16 vCPUs (AMD EPYC).", "r²SCAN single point with band energies, 3 runs (6 atoms, 168 k-points): from 11 s (bands at 45 k-points) to 12 s (bands at 17 k-points) on 4 vCPUs (AMD EPYC), summing to 34 s.", "r²SCAN+SOC single point with band energies, 9 runs (6 atoms, 144 k-points): from 12 s (bands at 13 k-points) to 36 s (bands at 101 k-points) on 16 vCPUs (Intel Xeon), summing to 3.6 min.", "Gaussian-process model of a hybrid's correction to the bands, 4 runs: 1 s each on 4 vCPUs (Intel Xeon), summing to 4 s.", "HSE06+SOC single point with band energies, 3 runs (6 atoms, 45 k-points, light settings): from 54 s to 97 s (both of those: bands at 12 k-points) on 16 vCPUs (Intel Xeon), summing to 4.1 min.", "BoltzTraP2, band interpolation and Boltzmann transport (6 atoms, 7 bands, 605 irreducible k-points): 6 s on 4 vCPUs (Intel Xeon).", "BoltzTraP2, band interpolation and search for valleys (6 atoms, 7 bands, 605 irreducible k-points): 4 s on 4 vCPUs (Intel Xeon).", "Together these used 2.2 vCPU-hours."]}}